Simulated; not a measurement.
{"formula": "La2MgO4", "space_group": "Cmce", "property": "effective masses", "method": {"name": "r²SCAN without spin–orbit coupling or phonons, as the bare bands' conductivity masses, averaged over each edge's carriers at 300 K", "program": "The DFT code and BoltzTraP2 26.3.1", "known_error": "In our tests against HSE06 with spin–orbit coupling, r²SCAN's mean masses were 8% off for the electrons of 12 semiconductors and 13% off for the holes of nine, which were mostly too light."}, "notes": ["A carrier's mass is the harmonic mean over directions.", "The distance to the next band is the least at one k-point, among the states within 0.1 eV of the edge.", "Coordinates of k are in the reciprocal axes of the conventional cell.", "The remaining notes are on the crystal's structure and ground state.", "The gap in r²SCAN is typically 20 to 30% too narrow, by our tests."], "structure": {"cell": {"a": 5.51, "b": 12.469, "c": 5.601}, "sites": [["La", "8f", 0, 0.1375, 0.4891], ["Mg", "4a", 0, 0, 0], ["O", "8e", 0.25, 0.4861, 0.25], ["O", "8f", 0, 0.1776, 0.0559]], "relaxed_in": "r²SCAN", "starting_structure": "a calculated one from the Alexandria database"}, "values": {"electron_mass_mₑ": 1.0, "electron_masses_by_direction_mₑ": {"along c": 0.7, "along a": 0.95, "along b": 2.0}, "electron_density_of_states_mass_mₑ": 1.1, "effective_density_of_conduction_states_at_300_K_per_cm3": 3e+19, "conduction_bottom_at": "zone-boundary point k = (0, 1, 0)", "distance_to_the_next_conduction_band_eV": 0.69, "hole_mass_mₑ": 2.6, "hole_masses_by_direction_mₑ": {"along a": 1.2, "along b": 4.8, "along c": 10}, "hole_density_of_states_mass_mₑ": 4.7, "effective_density_of_valence_states_at_300_K_per_cm3": 2.5e+20, "valence_top_at": "zone-boundary point k = (0, 1, 0)", "distance_to_the_next_valence_band_eV": 0.0}, "ground_state": {"method": "r²SCAN", "program": "dft", "energy_above_hull_meV_per_atom": 35, "magnetic_order": "none"}, "run_times": {"this_property": ["r²SCAN single point with band energies, 2 runs (14 atoms, 48 k-points): 8 s (bands at 10 k-points) and 21 s (bands at 62 k-points) on 4 vCPUs.", "r²SCAN single point with band energies, 4 runs (14 atoms, 48 k-points): from 9 s to 16 s (both of those: bands at 320 k-points) on 16 vCPUs (AMD EPYC), summing to 46 s.", "BoltzTraP2, band interpolation and Boltzmann transport (14 atoms, 5 bands, 568 irreducible k-points): 19 s on 4 vCPUs (Intel Xeon).", "Together these used 15 vCPU-minutes."]}}